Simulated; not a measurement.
{"formula": "Y4Hf3O12", "space_group": "P-1", "property": "point defect", "of": {"defect": "F on O's site", "site": ["O", "2i", 0.476, 0.1161, 0.4106]}, "method": {"name": "HSE06 supercell at one k-point, with the atoms held where r²SCAN left them after a search in PBEsol, and corrected for its size", "program": "VASP 6.6.1, with our DFT code for the band gap and the permittivities, and pydefect 0.10.1 for the correction"}, "notes": ["VASP then ran HSE06 on four of the defect's structures and on the perfect cell, with the atoms held. Those are the states that were stable in r²SCAN or might become so, and the hybrid hasn't tested any other charge. The valence-band top is the perfect cell's highest level, moved by r²SCAN's step from its k-point to the true top, and the gap of 6.1 eV is HSE06's by our DFT code. These values leave out spin–orbit coupling, which hardly changes the ground state's gap.", "Only the nearest neighbours are listed, so longer bonds may be left out.", "The remaining notes are on the crystal's structure and ground state.", "The gap in r²SCAN is typically 20 to 30% too narrow, by our tests."], "caution": "Some of these results are doubtful; see the notes after them.", "structure": {"cell": {"a": 6.336, "b": 6.432, "c": 12.714, "alpha": 99.26, "beta": 99.21, "gamma": 99.31}, "sites": [["Y", "2i", 0.1139, 0.1332, 0.4016], ["Y", "2i", 0.1909, 0.3888, 0.6822], ["Y", "2i", 0.2045, 0.3902, 0.1815], ["Y", "2i", 0.358, 0.6951, 0.9483], ["Hf", "2i", 0.1073, 0.1426, 0.9055], ["Hf", "2i", 0.3525, 0.6708, 0.4476], ["Hf", "2i", 0.4911, 0.9929, 0.7467], ["O", "2i", 0.0647, 0.8337, 0.9622], ["O", "2i", 0.0698, 0.4129, 0.8426], ["O", "2i", 0.0916, 0.8182, 0.4615], ["O", "2i", 0.0952, 0.4338, 0.343], ["O", "2i", 0.1796, 0.0545, 0.7165], ["O", "2i", 0.1851, 0.0328, 0.2039], ["O", "2i", 0.3132, 0.402, 0.028], ["O", "2i", 0.3287, 0.423, 0.534], ["O", "2i", 0.4223, 0.076, 0.9046], ["O", "2i", 0.4263, 0.7005, 0.2944], ["O", "2i", 0.4273, 0.6835, 0.7783], ["O", "2i", 0.476, 0.1161, 0.4106]], "relaxed_in": "r²SCAN", "starting_structure": "a guess, made by putting other elements into another crystal's structure, and relaxing or resizing it with learned potentials"}, "values": {"host_band_gap_eV": 6.12, "stable_charges": null, "transition_levels": [{"charges": "+1/-1", "above_valence_band_eV": null, "below_conduction_band_eV": null}]}, "ground_state": {"method": "r²SCAN", "program": "our DFT code", "energy_above_hull_meV_per_atom": 10, "magnetic_order": "none"}, "notes_on_the_results": {"notes": ["Charges from +1 to −1 were calculated, in a supercell of 114 atoms whose images lie 9.7 Å apart. There, at one mean-value k-point, away from Γ, VASP relaxed 13 defect structures with PBEsol, and then, with r²SCAN, the best at each charge that the defect held. A relaxation stops, often at its first step in the second functional, once it is predicted to gain under 4 meV more in the first or 8 meV in the second, and that gain is counted. One that runs out of steps may have up to 50 meV left. The size correction (after Kumagai and Oba) uses a static permittivity of 17 to 21 by axis. Of three sites it is on the one that is lowest at a charge of +1, by 0.14 and 0.15 eV in PBEsol. Its other charges were started only there, and on another site its levels may differ. Of the twelve sites that O has, only three were calculated.", "The study in r²SCAN has these doubts. At a charge of −1, but for the move of the conduction-band bottom to HSE06's, electrons are bound hardly more deeply than in the perfect crystal, if at all, and may lie on the host. So that charge isn't counted. Whether a charge more negative than +1 is stable isn't known, since that turns on an energy that this method can't give. The hybrid ran only on its structures, so a level beside a charge of −1 isn't settled here either.", "As the Fermi level rises through the gap, the defect's charge seems to go from +1 to −1. (+1/−1) isn't settled, and came out 5.09 eV above the valence-band top and 1.03 eV below the conduction-band bottom. It takes more than one electron at once, but there the charge 0 lies 0.06 eV higher, so near that a negative U isn't shown.", "Counting from the valence-band top, the study from r²SCAN's energies, in the same gap, has (+1/−1) at 5.06 eV. Not all of that study's levels are settled.", "At a charge of +1, it has 2 Hf at 2.21 Å, 1 Y at 2.42 Å and 1 O at 2.62 Å, where O had 2 Hf at 2.06 to 2.10 Å, 1 Y at 2.30 Å and 1 O at 2.70 Å. At a charge of −1, it has 2 Hf at 2.20 to 2.37 Å, 1 Y at 2.38 Å and 2 O at 2.66 Å, where O had 2 Hf at 2.06 to 2.10 Å, 1 Y at 2.30 Å and 2 O at 2.70 to 2.78 Å.", "HSE06 often makes so wide a gap too narrow, by a few tenths of an eV or, in the widest, by over 2 eV, so levels may lie further from one edge or both than is given, and one just inside the true gap may be missed.", "The remaining notes are on the crystal's structure and ground state.", "The crystal lies 10 meV per atom above another structure of this formula, one from our own calculations in space group P-1 too but with its atoms arranged differently."], "on_the_method": {"known_error": "Twenty donors' levels were 0.13 eV from measured ones on average, but the eight deeper than 0.1 eV were 0.3 off and the worst 1.2."}}, "run_times": {"this_property": ["Our DFT code, r²SCAN single point (38 atoms, 24 k-points): 10 s on 16 vCPUs (AMD EPYC).", "Our DFT code, HSE06 single point with band energies (38 atoms, 12 k-points, bands at 6 k-points): 7.8 min on 16 vCPUs (AMD EPYC).", "Our DFT code, r²SCAN single point with band energies (38 atoms, 50 k-points, bands at 4 k-points): 20 s on 16 vCPUs (Intel Xeon).", "Our DFT code, r²SCAN DFPT Γ-point phonons, permittivity and Born charges with their ground state (38 atoms, 24 k-points, further k-points of its own for the field's response): 3.6 min on 16 vCPUs (AMD EPYC).", "pydefect, finite-size charge corrections, 20 runs: 2 to 3 s each on 4 vCPUs (AMD EPYC), summing to 54 s.", "Its runs, timed or not, include those on the perfect crystal, and the semilocal search for the defect's structures."]}}